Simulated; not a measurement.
{"formula": "ZrInSn2", "space_group": "P4/mmm", "property": "plasma frequency and Fermi velocity", "method": {"name": "r²SCAN", "program": "The DFT code and BoltzTraP2 26.3.1", "known_error": "In our tests on 28 metals, its plasma frequencies missed the measured ones by 13% in the median and were mostly too high, most of all in the magnets Fe and FeSn, at 1.7 and 2.6 times the measured."}, "notes": ["BoltzTraP2 interpolated the bands from 495 irreducible k-points. The sums over the Fermi surface are at 300 K, without spin–orbit coupling. The plasma frequency is Drude's, unscreened. All electrons are taken to have one mean free path λ, which isn't calculated. Correlations that make electrons heavier are left out.", "The remaining notes are on the crystal's structure and ground state.", "r²SCAN puts grey tin, the reference for Sn, about 0.1 eV per atom too far below white tin, the metal (against the real difference in Mehl et al., arXiv:2010.07168). So a metal's formation energy can be about 0.1 eV too high for each Sn atom, as our fit to measured intermetallics also finds, with a wide scatter. That changes its energy above the hull only where elemental Sn is a competing phase."], "structure": {"cell": {"a": 3.916, "c": 6.188}, "sites": [["Zr", "1a", 0, 0, 0], ["In", "1b", 0, 0, 0.5], ["Sn", "2h", 0.5, 0.5, 0.2398]], "relaxed_in": "r²SCAN", "starting_structure": "a calculated one from the Alexandria database"}, "values": {"plasma_frequency_eV": 4.96, "rms_fermi_velocity_1e5_m_per_s": 6.55, "resistivity_times_mean_free_path_1e-16_ohm_m2": 14.6, "lowest_plasma_frequency_eV": 4.78, "highest_plasma_frequency_eV": 5.3, "resistivity_times_mean_free_path_along_best_axis_1e-16_ohm_m2": 14.4, "resistivity_times_mean_free_path_along_worst_axis_1e-16_ohm_m2": 14.7}, "ground_state": {"method": "r²SCAN", "program": "dft", "energy_above_hull_meV_per_atom": 103, "magnetic_order": "none"}, "notes_on_the_results": {"notes": ["The plasma frequency is 4.78 eV in the ab plane and 5.30 along c, with a root mean square of 4.96. On their own k-mesh, these sums have 0.52 states per eV and atom at the Fermi level.", "The resistivity times λ is 14.7 × 10⁻¹⁶ Ω m² in the ab plane and 14.4 along c, with a harmonic mean of 14.6."]}, "run_times": {"this_property": ["r²SCAN single point with band energies, 5 runs (4 atoms, 490 k-points): from 8 s (bands at 84 k-points) to 20 s (bands at 320 k-points) on 4 vCPUs, summing to 65 s.", "BoltzTraP2, band interpolation and Boltzmann transport, 3 runs (4 atoms, 5 bands): from 15 s (220 irreducible k-points) to 20 s (495 irreducible k-points) on 4 vCPUs (AMD EPYC), summing to 52 s.", "Together these used 7.8 vCPU-minutes."]}}